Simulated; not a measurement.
{"series": "β-Hydride elimination from NMe2 in Ge(NMe2)Z3, in the gas", "what_changes": "the ligand Z, which stays", "about": "These values are gathered from the members' own records, and the series may have further members that aren't given here. A pair of members is compared in the methods that have both. The methods disagree on it if two put it in opposite orders, each by more than any stated margin, and it's otherwise too close to tell if one is within that margin. Signs are counted likewise. A percentage is null where the mean size is within the margin. Agreement between methods doesn't show that they're right.", "quantities": [{"quantity": "the reaction's enthalpy at 298 K, in kJ/mol", "methods_and_checks": ["Single points, in Gaussian bases, on PBE0-D3(BJ) structures, with shared vibrational and spin–orbit terms. CCSD(T) is in a triple-zeta basis, with MP2's correction to quadruple zeta. A member may never have been made. The check that follows covers only the members that are marked as within it. On 16 measured enthalpies of reductive elimination (of H2, CH4, SiH4 or a halogen, mostly from groups 13 and 14), ωB97M-V is off by a mean of 11 kJ/mol (3.7%), and passes the marks that were set beforehand."], "members": [{"member": "GeH3(NMe2) (Z = H)", "ωB97M-V": 87.8, "PBE0-D3(BJ)": 97.0, "r²SCAN-D4": 88.8, "ωB97M(2)": 89.8, "CCSD(T)": 86.2}, {"member": "GeMe3(NMe2) (Z = Me)", "ωB97M-V": 104.6, "PBE0-D3(BJ)": 112.1, "r²SCAN-D4": 105.0, "ωB97M(2)": 106.0, "CCSD(T)": 103.4}, {"member": "GeCl3(NMe2) (Z = Cl)", "ωB97M-V": 117.6, "PBE0-D3(BJ)": 126.5, "r²SCAN-D4": 120.2, "ωB97M(2)": 121.6, "CCSD(T)": 118.1}, {"member": "Ge(NMe2)4 (Z = NMe2, dimethylamido)", "ωB97M-V": 115.7, "PBE0-D3(BJ)": 120.7, "r²SCAN-D4": 113.7, "ωB97M(2)": 116.5, "CCSD(T)": 114.4}], "agreement": {"margin": 4.0, "all methods": {"on_each_member's_sign": {"agree": 4, "disagree": 0}, "on_each_pair's_order": {"agree": 5, "disagree": 0, "too_close_to_tell": 1}}, "PBE0-D3(BJ) against ωB97M-V": {"on_each_member's_sign": {"agree": 4, "disagree": 0}, "on_each_pair's_order": {"agree": 5, "disagree": 0, "too_close_to_tell": 1}, "mean_difference": 7.65, "mean_absolute_difference_as_percent_of_the_mean_size": 7.2, "mean_absolute_difference_in_changes_between_members_as_percent_of_their_mean_size": 13.9}, "r²SCAN-D4 against ωB97M-V": {"on_each_member's_sign": {"agree": 4, "disagree": 0}, "on_each_pair's_order": {"agree": 5, "disagree": 0, "too_close_to_tell": 1}, "mean_difference": 0.5, "mean_absolute_difference_as_percent_of_the_mean_size": 1.4, "mean_absolute_difference_in_changes_between_members_as_percent_of_their_mean_size": 14.3}, "ωB97M(2) against ωB97M-V": {"on_each_member's_sign": {"agree": 4, "disagree": 0}, "on_each_pair's_order": {"agree": 5, "disagree": 0, "too_close_to_tell": 1}, "mean_difference": 2.05, "mean_absolute_difference_as_percent_of_the_mean_size": 1.9, "mean_absolute_difference_in_changes_between_members_as_percent_of_their_mean_size": 10.1}, "CCSD(T) against ωB97M-V": {"on_each_member's_sign": {"agree": 4, "disagree": 0}, "on_each_pair's_order": {"agree": 5, "disagree": 0, "too_close_to_tell": 1}, "mean_difference": -0.9, "mean_absolute_difference_as_percent_of_the_mean_size": 1.1, "mean_absolute_difference_in_changes_between_members_as_percent_of_their_mean_size": 6.4}}}, {"quantity": "the saddle point's enthalpy over the separate reactants at 298 K, in kJ/mol", "methods_and_checks": ["Single points, in Gaussian bases, on PBE0-D3(BJ) structures, with shared vibrational and spin–orbit terms. CCSD(T) is in a triple-zeta basis, with MP2's correction to quadruple zeta. A member may never have been made. The check that follows covers only the members that are marked as within it. A check on 9 measured activation energies (of β-hydride elimination from alkyls of B, Al and Ga, and of the decay of SiH4, Si2H6 and GeH4) missed its marks, as only 5 gave a saddle in PBE0. With ωB97M-V added for such saddles, 9 of the same cases give one, and ωB97M-V is off by a mean of 10 kJ/mol (6.3%), and most on Si2H6, whose saddle lies under its products. Its changes between like molecules are 83% off, and too few are clear for a verdict."], "members": [{"member": "GeH3(NMe2) (Z = H)", "ωB97M-V": 322.8, "PBE0-D3(BJ)": 312.3, "r²SCAN-D4": 306.3, "ωB97M(2)": 329.9, "CCSD(T)": 329.1}, {"member": "GeMe3(NMe2) (Z = Me)", "ωB97M-V": 336.6, "PBE0-D3(BJ)": 329.6, "r²SCAN-D4": 318.7, "ωB97M(2)": 341.5, "CCSD(T)": 339.9}, {"member": "GeCl3(NMe2) (Z = Cl)", "ωB97M-V": 308.1, "PBE0-D3(BJ)": 298.0, "r²SCAN-D4": 287.1, "ωB97M(2)": 313.8, "CCSD(T)": 313.3}, {"member": "Ge(NMe2)4 (Z = NMe2, dimethylamido)", "ωB97M-V": 309.6, "PBE0-D3(BJ)": 297.5, "r²SCAN-D4": 281.5, "ωB97M(2)": 310.6, "CCSD(T)": 311.2}], "agreement": {"margin": 4.0, "all methods": {"on_each_member's_sign": {"agree": 4, "disagree": 0}, "on_each_pair's_order": {"agree": 5, "disagree": 0, "too_close_to_tell": 1}}, "PBE0-D3(BJ) against ωB97M-V": {"on_each_member's_sign": {"agree": 4, "disagree": 0}, "on_each_pair's_order": {"agree": 5, "disagree": 0, "too_close_to_tell": 1}, "mean_difference": -9.93, "mean_absolute_difference_as_percent_of_the_mean_size": 3.1, "mean_absolute_difference_in_changes_between_members_as_percent_of_their_mean_size": 15.9}, "r²SCAN-D4 against ωB97M-V": {"on_each_member's_sign": {"agree": 4, "disagree": 0}, "on_each_pair's_order": {"agree": 5, "disagree": 0, "too_close_to_tell": 1}, "mean_difference": -20.9, "mean_absolute_difference_as_percent_of_the_mean_size": 6.5, "mean_absolute_difference_in_changes_between_members_as_percent_of_their_mean_size": 38.4}, "ωB97M(2) against ωB97M-V": {"on_each_member's_sign": {"agree": 4, "disagree": 0}, "on_each_pair's_order": {"agree": 5, "disagree": 0, "too_close_to_tell": 1}, "mean_difference": 4.67, "mean_absolute_difference_as_percent_of_the_mean_size": 1.5, "mean_absolute_difference_in_changes_between_members_as_percent_of_their_mean_size": 19.4}, "CCSD(T) against ωB97M-V": {"on_each_member's_sign": {"agree": 4, "disagree": 0}, "on_each_pair's_order": {"agree": 5, "disagree": 0, "too_close_to_tell": 1}, "mean_difference": 4.1, "mean_absolute_difference_as_percent_of_the_mean_size": 1.3, "mean_absolute_difference_in_changes_between_members_as_percent_of_their_mean_size": 16.2}}}]}